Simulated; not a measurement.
{"formula": "BaAgBiS3", "space_group": "P2_1/m", "property": "relaxed structure and formation energy", "method": {"name": "r²SCAN+rVV10", "program": "dft", "known_error": "On compounds with a large volume per atom in our tests, it missed measured formation enthalpies by 0.06 eV per atom and volumes by 1.7% on average. Its competing phases and elements may have used one too. Put on one zero, their energies agreed within 0.13 meV per atom in nine of ten, but about one magnetic run in fifty ended in another state."}, "notes": ["A learned potential took the relaxation's first steps, and DFT finished it. No distortion of lower symmetry was looked for, except any that an order of spins or orbitals brings, so the crystal may be unstable against one.", "The values with spin–orbit coupling rest on a further run, with no atom moved. All the others leave it out. In our tests on four compounds of Pb, formation energies lay 0.12 eV per atom below measured enthalpies on average without the coupling, and 0.03 below with it.", "The hull is built from a list of measured and predicted phases of these elements, in the same method. Most of those were relaxed by a learned potential and then loosely by DFT, which in a few left the potential's cell as it was.", "In our tests the cohesive energies of 22 transition metals missed by 0.4 eV per atom on average, and a compound carries its elements' errors in proportion.", "Without spin–orbit coupling, which lowers free atoms of Tl, Pb, Bi and Po, the cohesive energy is too high.", "A label such as S1 counts that element's sites, in the structure's order.", "Our list of phases has no other structure of this formula, so none was compared.", "r²SCAN+rVV10 puts Cu's and Ag's filled d levels too high, so such a compound's gap is typically 0.6 to 1.1 eV too narrow, and can close.", "With spin–orbit coupling a gap in r²SCAN+rVV10 is usually too narrow, so it needn't be nearer the real one than the gap without."], "structure": {"cell": {"a": 8.448, "b": 4.158, "c": 9.164, "beta": 105.39}, "sites": [["Ag", "2e", 0.0899, 0.25, 0.0905], ["Ba", "2e", 0.2024, 0.25, 0.7476], ["Bi", "2e", 0.6761, 0.25, 0.6563], ["S", "2e", 0.103, 0.25, 0.3761], ["S", "2e", 0.554, 0.25, 0.3436], ["S", "2e", 0.7582, 0.25, 0.9818]], "relaxed_in": "r²SCAN+rVV10", "before_relaxation": {"source": "a calculated one from the Alexandria database", "space_group": "P2_1/m", "cell": {"a": 8.61, "b": 4.195, "c": 9.245, "beta": 104.81}, "sites": [["Ag", "2e", 0.0917, 0.25, 0.0914], ["Ba", "2e", 0.196, 0.25, 0.7445], ["Bi", "2e", 0.6724, 0.25, 0.6577], ["S", "2e", 0.1089, 0.25, 0.3764], ["S", "2e", 0.5569, 0.25, 0.3458], ["S", "2e", 0.7626, 0.25, 0.9841]]}}, "values": {"formation_energy_eV_per_atom": -1.059, "energy_above_hull_meV_per_atom": 22, "cohesive_energy_eV_per_atom": 3.92, "band_gap_eV": 1.43, "gap_is_direct": false, "least_direct_gap_eV": 1.47, "density_g_per_cm3": 5.89, "volume_Å3_per_atom": 25.86, "magnetic_order": "none", "formation_energy_with_spin_orbit_eV_per_atom": -0.999, "band_gap_with_spin_orbit_eV": 0.88, "least_direct_gap_with_spin_orbit_eV": 0.92, "dimensions_of_bonding": 3, "is_polar": false, "nearest_neighbours_Å": {"Ag–S": 2.59, "Bi–S": 2.78, "Ba–S": 3.18}, "neighbours": {"Ag": "4 S (1 at 2.59, 2 at 2.62 and 1 at 2.71 Å), 2 Ag at 2.84 Å and 2 Bi at 3.34 Å [AgS₄ tetrahedron, angles 98 to 116°]", "Ba": "7 S at 3.18 to 3.28 Å", "Bi": "6 S at 2.78 to 2.88 Å and 2 Ag at 3.34 Å [BiS₆ octahedron, angles 86 to 97°]", "S1": "1 Ag at 2.59 Å, 2 Bi at 2.86 Å and 3 Ba (2 at 3.27 and 1 at 3.28 Å)", "S2": "3 Bi (1 at 2.78 and 2 at 2.85 Å) and 2 Ba at 3.19 Å", "S3": "3 Ag (2 at 2.62 and 1 at 2.71 Å), 1 Bi at 2.88 Å and 2 Ba at 3.18 Å"}, "shortest_distances_of_other_pairs_Å": {"Ag–Ba": 3.52}, "lowest_mixture_of_other_formulas": [{"formula": "BaBi2S4", "space_group": "P-6", "share_of_atoms": 0.467, "formation_energy_eV_per_atom": -1.084, "structure_is_from": "the Materials Project"}, {"formula": "Ba2Ag5BiS6", "space_group": "C2/m", "share_of_atoms": 0.467, "formation_energy_eV_per_atom": -0.882, "structure_is_by_analogy": true}, {"formula": "BaS", "space_group": "Fm-3m", "share_of_atoms": 0.067, "formation_energy_eV_per_atom": -2.448, "structure_is_from": "the Materials Project"}], "energy_above_that_mixture_meV_per_atom": 22}, "notes_on_the_results": {"notes": ["Through its 4 S, Ag shares edges with 2 Ag, 3 Ba and 2 Bi, and corners with 2 Ag (Ag–S–Ag 105°), 3 Ba and 1 Bi. Through its 7 S, Ba shares faces with 2 Ba, edges with 3 Ag, 2 Ba and 4 Bi, and corners with 3 Ag and 6 Bi. Through its 6 S, Bi shares edges with 2 Ag, 4 Ba and 4 Bi, and corners with 1 Ag and 6 Ba.", "The formation energy is relative to fcc Ag, bcc Ba, rhombohedral Bi and orthorhombic S₈.", "No moments survive from a start with parallel spins.", "The band gap is indirect, from the zone-boundary point k = (0, 0, 0.5) to the zone-boundary point k = (0.5, 0, −0.5). The least direct gap lies at the zone-boundary point k = (0.5, 0, −0.5). Here k is in the reciprocal axes of the conventional cell."]}, "run_times": {"relaxation_and_ground_state": ["The learned potential PET-MAD, first guess at the structure, which DFT may not use (12 atoms): 11 s on 4 vCPUs (AMD EPYC).", "r²SCAN+rVV10 single point, 2 runs (12 atoms): 9 s (24 k-points) and 19 s (36 k-points, spin-polarised) on 4 vCPUs (AMD EPYC).", "r²SCAN+rVV10 single point (12 atoms, 140 k-points): 11 s on 16 vCPUs (AMD EPYC).", "r²SCAN+rVV10 relaxation (12 atoms, 36 k-points, 5 steps): 12 s on 16 vCPUs (AMD EPYC).", "r²SCAN+rVV10 single point with band energies (12 atoms, 36 k-points, bands at 86 k-points): 16 s on 16 vCPUs (AMD EPYC).", "r²SCAN+rVV10 single point with band energies (12 atoms, 36 k-points, bands at 25 k-points): 16 s on 4 vCPUs (AMD EPYC).", "r²SCAN+rVV10+SOC single point with band energies, 2 runs (12 atoms, 24 k-points): 18 s (bands at 10 k-points) and 22 s (with a search for the band edges over many further k-points) on 16 vCPUs (AMD EPYC).", "Together these used 25 vCPU-minutes."]}}